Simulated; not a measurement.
{"formula": "CrTa2O6", "space_group": "P2_1/c", "property": "band gap and magnetic moments under pressure", "method": {"name": "r²SCAN+U (U = 1 eV on Cr), from cells of slightly less and more volume with the shape and atoms relaxed, at 0 K", "program": "dft", "known_error": "In our tests of r²SCAN on nine mostly stiff crystals without moments, the gap's dE/d ln V was on average 1.0 eV from the measured one and its dE/dP 7 meV per GPa, though a soft crystal's error per GPa can be many times that, and those tests say nothing of a magnet's slopes."}, "notes": ["The slopes leave out spin–orbit coupling, which can change them.", "The remaining notes are on the crystal's structure and ground state.", "In our tests on oxides, the gap in r²SCAN with a U missed measured ones by 0.5 eV on average, and was about as often too wide as too narrow.", "r²SCAN+U can choose the wrong magnetic order, or give one to a crystal that really has none.", "With a U, an order of the d orbitals can distort a crystal far more than it really does."], "caution": "The crystal's structure or ground state is in some doubt; see the notes after the results.", "structure": {"cell": {"a": 4.748, "b": 4.756, "c": 10.318, "beta": 116.14}, "sites": [["Cr", "2a", 0, 0, 0], ["Ta", "4e", 0.3322, 0.0163, 0.3326], ["O", "4e", 0.0266, 0.1867, 0.8264], ["O", "4e", 0.3103, 0.6893, 0.9989], ["O", "4e", 0.3912, 0.226, 0.1839]], "relaxed_in": "r²SCAN+U (U = 1 eV on Cr)", "starting_structure": "a calculated one from the Materials Project"}, "values": {"gap_slope_with_pressure_meV_per_GPa": -54.6, "gap_slope_with_log_volume_eV": 9.26, "least_direct_gap_slope_with_log_volume_eV": 8.07, "log_moment_slope_with_log_volume": 0.26, "hydrostatic_bulk_modulus_GPa": 170}, "ground_state": {"method": "r²SCAN+U", "program": "dft", "energy_above_hull_meV_per_atom": 22, "band_gap_eV": 0.39, "band_gap_with_spin_orbit_eV": 0.38, "magnetic_order": "antiferromagnetic"}, "notes_on_the_results": {"notes": ["With 1% less and more volume (steps of 0.01 in ln V), and the shape and atoms relaxed, in the same magnetic order, the pressure changes by +1.70 and −1.69 GPa, which is a bulk modulus of 170 GPa. Each 1% of volume changes a by 0.34%, b by 0.37% and c by 0.24%, and the angles too.", "The r²SCAN+U gap changes by −96 meV when squeezed and by +89 meV when stretched, so dE/d ln V is 9.26 eV and dE/dP is −54.6 meV per GPa.", "The least direct gap changes by −83 meV when squeezed and by +79 meV when stretched, so its dE/d ln V is 8.07 eV and its dE/dP is −47.6 meV per GPa.", "The integral of the spin density's size, which is 0.45 μB per atom, changes by −0.27% when squeezed and by +0.26% when stretched, so d ln m/d ln V is 0.26.", "The remaining notes are on the crystal's structure and ground state.", "The crystal's relaxation began in space group C2/m with 18 atoms in the primitive cell, and didn't keep that symmetry.", "The lowest calculated mixture of competing phases rests on the fitted energy of Cr, with which that metal's compounds are usually off by 0.1 eV for each of its atoms, and seldom by over 0.3. Alloys and other metal-rich compounds of Cr are left out in r²SCAN+U, and one of them might lower the mixture."]}, "run_times": {"this_property": ["r²SCAN+U relaxation in a fixed cell, 11 runs (36 atoms, 96 k-points, spin-polarised): from 3.4 min (4 steps) to 8.3 min (6 steps) on 16 vCPUs (Intel Xeon), summing to 58 min.", "r²SCAN+U single point, 3 runs (18 atoms, 180 k-points, spin-polarised): 25 to 46 s each on 16 vCPUs (Intel Xeon), summing to 1.9 min.", "r²SCAN+U single point with band energies, 3 runs (18 atoms, 180 k-points, bands at 75 k-points, spin-polarised): 38 to 44 s each on 16 vCPUs (Intel Xeon), summing to 2.0 min.", "Together these used 17 vCPU-hours."]}}